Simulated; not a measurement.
{"formula": "GdB6", "space_group": "Pm-3m", "property": "the gap and the moments in HISS, a hybrid with two range separations", "method": {"name": "a middle-range hybrid, starting from the crystal as relaxed in r²SCAN", "program": "dft", "run_in": "HISS", "in_general": "HISS has exact exchange only at middle range (Lucero et al., 2012). Spin–orbit coupling and zero-point motion are left out. Allowing for those, in our tests it usually beat HSE06 in main-group semiconductors above 1.5 eV (tetrahedral ones mostly within 0.3), copper and silver halides, and wide-gap ionic crystals, though there it stays too narrow. Narrower gaps were too wide, and transition-metal oxides' by up to 3 eV. The DFT code gives the levels and the moments, and our own scripts find the band edges among them.", "caveats": ["The authors of HISS fitted its three parameters partly to the band gaps of a small set of solids, and this crystal may have been among them."]}, "notes": ["The DFT code calculated the crystal as relaxed in r²SCAN, with no atom moved and in its magnetic order, in HISS, which has exact exchange only at middle range, on PBE: at most 36%, where two electrons are 0.8 Å apart, and none where they meet or are far apart."], "structure": {"cell": {"a": 4.1}, "sites": [["Gd", "1a", 0, 0, 0], ["B", "6f", 0.1991, 0.5, 0.5]], "relaxed_in": "r²SCAN", "starting_structure": "a measured one from the Crystallography Open Database"}, "values": {"band_gap_by_HISS_in_eV": 0, "excess_of_the_least_direct_gap_over_the_band_gap_by_HISS_in_eV": null}, "notes_on_the_results": {"notes": ["Band gap (HISS): none.", "Band gap (r²SCAN): none, so it is a metal. The density of states at the Fermi level, averaged over about 0.1 eV, is 0.15 per eV per atom.", "Moments in HISS: Gd 7.06 (6.97 before) μB, with a net moment of 0.00 μB per formula unit. This run's coarser k-mesh can itself move a metal's moments by about 0.05 μB."]}, "run_times": {"this_calculation": ["HISS single point with band energies, 2 runs (14 atoms, 175 k-points, bands at 11 k-points, spin-polarised): 7.7 to 8.1 min each on 16 vCPUs (Intel Xeon).", "PBEsol+U single point, 2 runs (14 atoms, 16 k-points, spin-polarised): 4 to 5 s each on 4 vCPUs (Intel Xeon).", "PBEsol+U search for the lowest filling of the orbitals (14 atoms, 16 k-points, spin-polarised, light settings): 4 s on 4 vCPUs (Intel Xeon).", "Together these used 4.2 vCPU-hours."]}}